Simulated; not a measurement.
{"formula": "SrZnAsI", "space_group": "R-3m", "property": "spin–orbit splittings at the band edges", "method": {"name": "r²SCAN with spin–orbit coupling", "program": "dft", "known_error": "In our tests on 11 semiconductors with no atom heavier than tellurium, r²SCAN's split-off energies were typically 5% under the measured ones (in Carrier and Wei, arXiv:cond-mat/0403409), while its gaps are usually too narrow, and its spin splittings have had only one test against measurement (Sakano et al., arXiv:1205.3005)."}, "notes": ["The bands, and so the gap, were made self-consistent with spin–orbit coupling, with no atom moved.", "The crystal has an inversion, which with time reversal keeps every level twofold, so no band's spins are split.", "Coordinates of k are in the reciprocal axes of the conventional cell.", "The remaining notes are on the crystal's structure and ground state.", "With spin–orbit coupling a gap in r²SCAN+rVV10 is usually too narrow, so it needn't be nearer the real one than the gap without."], "caution": "Some of these results are doubtful; see the notes after them.", "values": {"r²SCAN_gap_without_the_coupling_eV": 0.78, "r²SCAN_gap_with_the_coupling_eV": 0.68, "valence_top_at": "Γ", "conduction_bottom_at": "zone-boundary point k = (0, 0, 1.5)", "valence_spin_splitting_meV": 0, "valence_spin_splitting_coefficient_α_eV_Å": 0, "conduction_spin_splitting_meV": 0, "conduction_spin_splitting_coefficient_α_eV_Å": 0}, "structure": {"cell": {"a": 4.312, "c": 43.943}, "sites": [["Sr", "6c", 0, 0, 0.0811], ["Zn", "6c", 0, 0, 0.3122], ["As", "6c", 0, 0, 0.3705], ["I", "6c", 0, 0, 0.2061]], "relaxed_in": "r²SCAN+rVV10", "starting_structure": "a calculated one from the Alexandria database"}, "ground_state": {"method": "r²SCAN+rVV10", "program": "dft", "energy_above_hull_meV_per_atom": 45, "magnetic_order": "none"}, "notes_on_the_results": {"notes": ["Without the coupling, the valence edge at Γ has three levels within 317 meV. With it, the second pair of levels there lies 126 meV lower than the first, and the third 484 meV lower. The closest fit to one threefold level has a split-off energy of 298 meV. That doesn't count as a value, since levels so far apart may be unrelated, and fit by chance.", "Without the coupling, the conduction edge isn't a threefold level that lies clear of the other bands, so it gets no split-off energy.", "The remaining notes are on the crystal's structure and ground state.", "At its size, the gap in r²SCAN+rVV10 is typically 20 to 40% too narrow, by our tests, and can be under half the real one."]}, "run_times": {"this_property": ["r²SCAN single point, 2 runs (8 atoms): 6 s (49 k-points) and 14 s (196 k-points) on 4 vCPUs (Intel Xeon).", "r²SCAN single point with band energies, 2 runs (8 atoms, 98 k-points): 12 s (bands at 13 k-points) and 31 s (bands at 88 k-points) on 4 vCPUs (Intel Xeon).", "r²SCAN+SOC single point with band energies (8 atoms, 100 k-points, with a search for the band edges over many further k-points): 23 s on 16 vCPUs (Intel Xeon).", "Together these used 10 vCPU-minutes."]}}